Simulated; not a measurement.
{"material": "amorphous In₉₂Sn₈ oxide", "nominal_atomic_percent": {"In": 36.22, "O": 60.63, "Sn": 3.15}, "how_its_cells_were_made": "The learned potential PET-MAD-S 1.6 cooled 6 melts of about 100 atoms (starting temperature 3100 to 3500 K) at 67 to 230 K/ps, with its pressure corrected to DFT's, to 45% of their starting temperature, and then to 300 K in a few ps. VASP, in r²SCAN+rVV10 without spin, then relaxed each glass's atoms and volume at 0 K. Springs kept the hot anions from pairing. So fast a quench leaves more disorder than a real glass has, and the composition may really crystallise or unmix.", "cell": "Number 1 of 6. One cell's values scatter about the glass's.", "atoms_in_the_cell": {"In": 36, "O": 60, "Sn": 3}, "structure": {"method": "A learned potential's quench, last relaxed in r²SCAN+rVV10 by our DFT code.", "cubic_cell_side_angstrom": 10.949, "positions_angstrom": {"In": [[5.37, 4.09, 3.05], [3.11, 8.05, 7.87], [3.4, 1.7, 8.25], [1.58, 5.0, 8.47], [6.38, 7.42, 9.08], [0.28, 7.95, 9.73], [3.75, 10.09, 5.35], [5.7, 6.67, 5.69], [8.41, 7.83, 0.79], [9.34, 7.55, 7.04], [10.71, 4.69, 5.09], [4.75, 4.63, 8.37], [5.6, 8.19, 2.49], [2.91, 4.48, 5.47], [5.35, 1.94, 5.6], [8.67, 1.09, 5.24], [0.53, 9.81, 4.89], [2.88, 9.4, 1.86], [8.39, 9.07, 4.15], [0.88, 3.75, 2.22], [8.33, 2.54, 1.72], [6.26, 9.92, 7.21], [2.9, 1.6, 3.28], [3.24, 6.08, 0.29], [8.04, 5.84, 3.41], [9.48, 5.15, 9.68], [8.47, 10.47, 10.13], [7.52, 2.32, 8.89], [2.63, 7.36, 4.34], [7.82, 4.25, 6.36], [5.33, 10.36, 10.31], [0.12, 6.77, 2.3], [10.76, 10.93, 1.73], [0.74, 1.96, 5.96], [6.43, 5.08, 0.23], [4.09, 2.76, 0.24]], "O": [[8.68, 3.93, 8.18], [1.4, 5.77, 4.52], [10.11, 4.87, 2.98], [1.57, 9.33, 8.71], [4.15, 3.16, 6.93], [4.81, 0.53, 4.04], [7.31, 4.29, 2.02], [7.13, 2.22, 6.59], [6.87, 7.52, 4.25], [10.53, 0.19, 6.43], [1.23, 8.42, 3.04], [4.97, 6.12, 9.88], [7.52, 1.67, 3.51], [4.07, 3.1, 4.32], [6.81, 0.24, 8.9], [10.0, 8.45, 5.37], [4.79, 8.48, 6.34], [9.19, 7.54, 2.76], [5.26, 2.2, 1.92], [7.51, 0.82, 0.73], [9.93, 10.73, 3.69], [6.76, 6.74, 1.62], [4.03, 1.0, 10.04], [9.77, 9.53, 0.58], [4.55, 4.69, 1.2], [7.45, 10.41, 5.56], [6.3, 5.58, 7.34], [5.94, 3.42, 9.81], [2.1, 6.79, 9.59], [4.57, 0.37, 6.89], [3.11, 3.74, 9.44], [1.4, 1.43, 7.93], [4.19, 5.92, 4.4], [1.34, 3.0, 4.16], [2.13, 8.7, 5.92], [8.78, 3.26, 10.7], [9.73, 2.85, 5.49], [4.83, 10.31, 1.37], [9.03, 5.83, 5.63], [7.83, 6.28, 10.13], [1.8, 0.07, 2.23], [7.4, 8.12, 7.43], [3.95, 8.85, 3.64], [6.67, 4.69, 4.63], [2.07, 0.45, 4.99], [10.6, 6.42, 8.29], [10.44, 2.13, 1.51], [2.44, 2.64, 1.52], [10.27, 6.8, 0.23], [1.65, 5.58, 1.56], [0.35, 4.04, 9.93], [3.89, 7.81, 1.15], [3.23, 5.92, 7.25], [4.82, 8.94, 8.87], [0.52, 0.5, 10.43], [1.16, 4.0, 6.67], [7.12, 9.65, 2.59], [9.43, 1.16, 9.01], [7.05, 8.93, 10.52], [9.8, 9.27, 8.72]], "Sn": [[6.2, 0.49, 2.42], [0.19, 10.81, 8.4], [10.56, 2.27, 10.35]]}}, "density": {"method": "The volume that VASP's r²SCAN+rVV10 gave after the learned potential's quench.", "known_error": "It was 4% from the measured density (root mean square) in 45 oxide glasses and dense films.", "g_per_cm3": 6.89}, "thermal_conductivity": {"method": "Calculated by the harmonic theory of Allen and Feldman, in r²SCAN+rVV10 without spin, by our plane-wave PAW DFT code. That relaxed the cell's atoms again at its volume, to 0.003 eV/Å, and found its force constants by perturbation theory, at 500 eV and Γ. They were interpolated to 4×4×4 wavevectors, with the long-ranged forces of the Born charges. A mode's diffusivity sums its couplings to the others by the heat flux, and we gave that sum's delta function a Gaussian's standard deviation of 1 meV, which is four spacings of the lower half of the modes. The modes have Bose–Einstein statistics, and the structure is frozen at every temperature. Anharmonicity, the long free paths of sound waves, any electrons' heat and a film's interfaces are left out.", "known_error": "It usually reads low, and it failed its check on films. For about 55 bulk oxide glasses at room temperature, it gave a median 0.8 of the measured value, and 0.65 to 1.1 for eight in ten. About a quarter of those were measured as diffusivities, which we multiplied by our own heat capacities. For 19 oxide and nitride films the median was 0.8 too, but that range was 0.5 to 1.6, and it predicted the changes between one laboratory's films no better than assuming none. In–Zn and In–Ga–Zn oxides read 0.45 to 0.75, and no oxide of Hf or Zr could be checked. Other temperatures are nearly unchecked, and the cold values can be much lower still, as Si₃N₄'s was at 100 K.", "at_300_k_w_per_m_k": 0.817, "along_x_y_and_z_at_300_k_w_per_m_k": [0.811, 0.903, 0.736], "by_temperature_w_per_m_k": {"100 K": 0.463, "150 K": 0.606, "200 K": 0.705, "250 K": 0.772, "300 K": 0.817, "400 K": 0.871, "500 K": 0.9, "600 K": 0.916}}, "dielectric_response": {"method": "Perturbation theory in r²SCAN+rVV10 by our DFT code, on a shifted 2×2×2 mesh, with the ions' part from the harmonic modes at Γ. One soft mode can dominate that part in a cell.", "known_error": "These weren't themselves checked against measurements. In 356 oxide cells both constants were a median 2% above those of a method in VASP, whose static constant erred by about 25% against measured oxides. That one was 1.6 to 1.8 times too high for five of nine films with much La or Zr, and only 0.4 to 0.6 of the four highest measured constants, those of Nb₂O₅, SrTa₂O₆, LaLuO₃ and a bismuth borate.", "electronic_dielectric_constant": 4.48, "static_dielectric_constant": 15.6, "mean_born_charges_e": {"In": 3.27, "O": -2.16, "Sn": 3.91}}, "notes_on_the_results": {"remarks": ["2 of the 6 melts showed Bragg peaks at first, and ended amorphous only when cooled again, faster."]}, "run_times": ["r²SCAN+rVV10 relaxation, perturbation theory with a field and Allen–Feldman sums in our DFT code (99 atoms): 599 s on 16 vCPUs (AMD EPYC)."]}